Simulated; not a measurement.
{"formula": "CsTlAsH", "space_group": "P3m1", "property": "spin–orbit splittings at the band edges", "method": {"name": "r²SCAN with spin–orbit coupling", "program": "dft", "known_error": "In our tests on 11 semiconductors with no atom heavier than tellurium, r²SCAN's split-off energies were typically 5% under the measured ones (in Carrier and Wei, arXiv:cond-mat/0403409), while its gaps are usually too narrow, and its spin splittings have had only one test against measurement (Sakano et al., arXiv:1205.3005)."}, "notes": ["The bands, and so the gap, were made self-consistent with spin–orbit coupling, with no atom moved.", "Coordinates of k are in the reciprocal axes of the conventional cell.", "The remaining notes are on the crystal's structure and ground state.", "Without spin–orbit coupling, a narrow gap in r²SCAN+rVV10 of a compound of Sb, Te, Hg or Tl can be too wide as well as too narrow."], "structure": {"cell": {"a": 4.824, "c": 6.148}, "sites": [["Cs", "1a", 0, 0, 0], ["Tl", "1b", "1/3", "2/3", 0.4344], ["As", "1c", "2/3", "1/3", 0.6178], ["H", "1c", "2/3", "1/3", 0.8695]], "relaxed_in": "r²SCAN+rVV10", "starting_structure": "a calculated one from the Alexandria database"}, "values": {"r²SCAN_gap_without_the_coupling_eV": 1.07, "r²SCAN_gap_with_the_coupling_eV": 1.0, "valence_top_at": "near k = (0.33, 0.31, 0.5)", "conduction_bottom_at": "near k = (0.02, 0, 0.5)", "valence_spin_splitting_meV": 27, "conduction_spin_splitting_meV": 73, "conduction_spin_splitting_coefficient_α_eV_Å": 1.2}, "ground_state": {"method": "r²SCAN+rVV10", "program": "dft", "energy_above_hull_meV_per_atom": 70, "magnetic_order": "none"}, "notes_on_the_results": {"notes": ["Without the coupling, neither edge is a threefold level that lies clear of the other bands, so no split-off energy is given.", "Spins at the valence edge: the band's two branches lie 27 meV apart. The edge is a valley away from the k-points at which time reversal makes them meet, so it has no linear coefficient.", "Spins at the conduction edge: the band's two branches lie 73 meV apart. The edge lies 0.031 Å⁻¹ from A, where time reversal makes them meet, and 19 meV lower than the band there. Near A they part by 2αk, with a linear coefficient α of 1.19 eV Å across [0 0 1] and next to nothing along it. The spins circle round the point at right angles to k, in Rashba's pattern. Their component along any one axis makes up at most 50% of their squared length, with each direction of k weighted by its splitting squared. Rashba's pattern makes up 100% of the spins' squared length, with the same weights."]}, "run_times": {"this_property": ["r²SCAN single point, 2 runs (4 atoms): 9 s (100 k-points) and 16 s (384 k-points) on 4 vCPUs (Intel Xeon).", "r²SCAN single point with band energies, 2 runs (4 atoms, 100 k-points): 6 s (bands at 24 k-points) and 22 s (bands at 85 k-points) on 4 vCPUs (Intel Xeon).", "r²SCAN+SOC single point with band energies (4 atoms, 100 k-points, with a search for the band edges over many further k-points): 5 s on 16 vCPUs (AMD EPYC).", "Together these used 4.9 vCPU-minutes."]}}